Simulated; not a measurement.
{"formula": "Sc6RuTe2", "space_group": "P-62m", "property": "plasma frequency and Fermi velocity", "method": {"name": "r²SCAN", "program": "The DFT code and BoltzTraP2 26.3.1", "known_error": "In our tests on 28 metals, its plasma frequencies missed the measured ones by 13% in the median and were mostly too high, most of all in the magnets Fe and FeSn, at 1.7 and 2.6 times the measured."}, "notes": ["BoltzTraP2 interpolated the bands from 594 irreducible k-points. The sums over the Fermi surface are at 300 K, without spin–orbit coupling. The plasma frequency is Drude's, unscreened. All electrons are taken to have one mean free path λ, which isn't calculated. Correlations that make electrons heavier are left out."], "structure": {"cell": {"a": 7.734, "c": 3.837}, "sites": [["Sc", "3f", 0.3871, 0, 0], ["Sc", "3g", 0.7621, 0, 0.5], ["Ru", "1a", 0, 0, 0], ["Te", "2d", "1/3", "2/3", 0.5]], "relaxed_in": "r²SCAN", "starting_structure": "a calculated one from the Materials Cloud three-dimensional crystals database, as copied in the data set Massive Atomic Diversity"}, "values": {"plasma_frequency_eV": 1.76, "rms_fermi_velocity_1e5_m_per_s": 1.74, "resistivity_times_mean_free_path_1e-16_ohm_m2": 30.5, "lowest_plasma_frequency_eV": 1.67, "highest_plasma_frequency_eV": 1.93, "resistivity_times_mean_free_path_along_best_axis_1e-16_ohm_m2": 24.8, "resistivity_times_mean_free_path_along_worst_axis_1e-16_ohm_m2": 34.6}, "ground_state": {"method": "r²SCAN", "program": "dft", "energy_above_hull_meV_per_atom": 0, "magnetic_order": "none"}, "notes_on_the_results": {"notes": ["The plasma frequency is 1.67 eV in the ab plane and 1.93 along c, with a root mean square of 1.76.", "The resistivity times λ is 34.6 × 10⁻¹⁶ Ω m² in the ab plane and 24.8 along c, with a harmonic mean of 30.5."]}, "run_times": {"this_property": ["r²SCAN single point with band energies, 2 runs (9 atoms, 250 k-points): 27 s (bands at 49 k-points) and 52 s (bands at 108 k-points) on 4 vCPUs (AMD EPYC).", "r²SCAN single point with band energies, 5 runs (9 atoms, 250 k-points): from 17 s (bands at 320 k-points) to 42 s (bands at 594 k-points) on 16 vCPUs, summing to 2.3 min.", "BoltzTraP2, band interpolation and Boltzmann transport, 4 runs (9 atoms, 7 bands): from 3 s (49 irreducible k-points) to 7 s (594 irreducible k-points) on 4 vCPUs (AMD EPYC), summing to 17 s.", "Together these used 43 vCPU-minutes."]}}